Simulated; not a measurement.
{"formula": "Ba2Zn2P2O", "space_group": "C2/m", "property": "phonon spectrum", "method": {"name": "harmonic phonons by finite displacements in r²SCAN", "program": "The DFT code for the forces and phonopy 4.13 for the interpolation, with our own scripts for the force constants and sums", "known_error": "In our tests of r²SCAN on insulators without moments, the highest optical frequency at Γ, without any longitudinal shift, was typically 1.3% from the measured one (91 crystals) and the entropy at 298 K 1.2% (62), with nine in ten within about 6 and 4%, but one soft polar mode was 30% too low."}, "notes": ["The force constants are from frozen waves at 6 distinct wavevectors, on a superlattice that is at least 8 Å across.", "The LO–TO splitting is from Born charges and ε∞ found by perturbation theory with r²SCAN.", "The optical frequencies at Γ are without the shift of the longitudinal modes.", "On a superlattice under 10 Å across the displacements may be off by 5% or more, since it has few of the long waves on which they rest.", "The sums over the modes are given whether or not the crystal survives to each temperature, and leave out anharmonicity and thermal expansion.", "An instability between the calculated wavevectors could be missed, as could a weak one to a uniform strain.", "The Debye temperature is that of a Debye spectrum with the same mean frequency, and can lie far from the usual one, which rests on the sound waves.", "The dispersion's lines are in the reciprocal axes of the conventional cell, and run from Γ up to the wave that doubles the primitive cell. A point with * is interpolated, which is least sure for the lowest branches, and can make a real mode imaginary. At ζ = 0 the longitudinal modes have their shift for that direction. On a superlattice under 10 Å across, a low mode with * can be off by half or more, as one was in our test of HfVGe.", "Wavevectors q are in the reciprocal axes of the conventional cell.", "The remaining notes are on the crystal's structure and ground state.", "The gap of an oxide of Zn, Cd, In or tetravalent Sn in r²SCAN is often half the real one."], "values": {"has_imaginary_modes": false, "highest_frequency_cm-1": 447, "optical_frequencies_at_gamma_cm-1": [61, 85, 97, 103, 104, 120, 124, 132, 170, 174, 220, 224, 240, 267, 280, 286, 286, 388], "highest_longitudinal_frequency_at_gamma_cm-1": 447, "frequencies_at_zone_boundary_cm-1": {"q = (0, 0, 1/2)": [43, 56, 63, 68, 78, 98, 99, 109, 120, 131, 132, 161, 191, 216, 226, 233, 275, 287, 292, 319, 391], "q = (1, 0, 1/2)": [52, 59, 60, 68, 85, 101, 103, 109, 120, 122, 124, 152, 195, 222, 244, 261, 267, 276, 289, 293, 431], "q = (1, 0, 0)": [58, 58, 65, 70, 85, 96, 105, 109, 113, 126, 130, 159, 193, 206, 227, 253, 275, 286, 287, 289, 418], "q = (1/2, 1/2, 0)": [59, 73, 77, 88, 99, 104, 111, 117, 121, 141, 164, 169, 182, 213, 231, 251, 266, 272, 319, 320, 381], "q = (1/2, 1/2, 1/2)": [69, 72, 82, 87, 91, 96, 114, 118, 125, 143, 154, 173, 187, 208, 232, 253, 261, 287, 305, 324, 380]}, "dispersion_cm-1": {"(ζ, 0, 0)": {"ζ = 0": [0, 0, 0, 61, 85, 101, 103, 104, 120, 131, 133, 170, 197, 220, 224, 263, 280, 285, 286, 286, 440], "ζ = 1/4*": [21, 21, 39, 61, 82, 96, 102, 110, 119, 131, 132, 167, 198, 217, 221, 264, 279, 280, 286, 292, 437], "ζ = 1/2*": [39, 41, 60, 74, 77, 91, 100, 116, 117, 127, 132, 163, 201, 204, 223, 262, 277, 278, 286, 295, 429], "ζ = 3/4*": [52, 56, 60, 72, 87, 97, 98, 112, 117, 123, 131, 160, 195, 204, 226, 256, 275, 282, 287, 293, 421], "ζ = 1": [58, 58, 65, 70, 85, 96, 105, 109, 113, 126, 130, 159, 193, 206, 227, 253, 275, 286, 287, 289, 418]}, "(0, ζ, 0)": {"ζ = 0": [0, 0, 0, 61, 85, 97, 104, 115, 120, 124, 133, 170, 174, 224, 240, 251, 267, 286, 286, 345, 388], "ζ = 1/4*": [44, 57, 80, 80, 91, 101, 102, 114, 123, 130, 147, 166, 185, 212, 240, 249, 259, 281, 299, 342, 382], "ζ = 1/2*": [59, 72, 75, 90, 98, 106, 114, 117, 120, 145, 161, 168, 197, 199, 232, 254, 258, 278, 305, 331, 380], "ζ = 3/4*": [56, 72, 76, 78, 90, 93, 112, 119, 127, 141, 143, 161, 192, 193, 241, 253, 266, 281, 288, 310, 398], "ζ = 1": [58, 58, 65, 70, 85, 96, 105, 109, 113, 126, 130, 159, 193, 206, 227, 253, 275, 286, 287, 289, 418]}, "(0, 0, ζ)": {"ζ = 0": [0, 0, 0, 61, 85, 103, 104, 111, 120, 133, 138, 170, 189, 220, 224, 254, 280, 286, 286, 321, 391], "ζ = 1/8*": [16, 18, 26, 61, 83, 102, 102, 112, 120, 132, 138, 168, 189, 221, 223, 251, 279, 287, 287, 321, 391], "ζ = 1/4*": [30, 35, 51, 62, 78, 99, 100, 115, 120, 132, 135, 165, 190, 220, 223, 243, 277, 287, 290, 320, 391], "ζ = 3/8*": [40, 49, 63, 70, 72, 98, 98, 113, 120, 131, 133, 162, 191, 217, 225, 236, 276, 287, 291, 319, 391], "ζ = 1/2": [43, 56, 63, 68, 78, 98, 99, 109, 120, 131, 132, 161, 191, 216, 226, 233, 275, 287, 292, 319, 391]}}, "density_of_states": {"bin_width_cm-1": 25, "percent_of_modes": [0, 2, 12, 14, 16, 7, 7, 5, 4, 7, 7, 8, 5, 1, 0, 3, 1, 0]}, "mean_frequency_cm-1": 175, "mean_frequency_by_element_cm-1": {"Ba": 89, "Zn": 146, "P": 238, "O": 283}, "debye_temperature_of_the_mean_frequency_K": 337, "widest_gap_cm-1": 34, "branch_groups": [{"branches": 20, "range_cm-1": [0, 345], "kinetic_energy_percent": {"Ba": 30, "Zn": 30, "P": 29, "O": 11}}, {"branches": 1, "range_cm-1": [379, 447], "kinetic_energy_percent": {"O": 85, "P": 12}}], "zero_point_energy_meV_per_atom": 32.6, "vibrational_free_energy_meV_per_atom": {"50 K": 32, "100 K": 28, "200 K": 8, "298 K": -22, "600 K": -157, "1000 K": -396}, "vibrational_entropy_J_per_K_mol_atoms": {"50 K": 4.1, "100 K": 12.1, "200 K": 25.0, "298 K": 34.0, "600 K": 50.7, "1000 K": 63.3}, "isochoric_heat_capacity_J_per_K_mol_atoms": {"50 K": 7.8, "100 K": 15.4, "200 K": 21.4, "298 K": 23.2, "600 K": 24.5, "1000 K": 24.8}, "isochoric_specific_heat_at_298_K_J_per_g_K": 0.336, "mean_on_site_force_constant_N_per_m": {"Ba": 73, "Zn": 97, "P": 112, "O": 82}, "rms_displacement_along_one_axis_at_298_K_Å": {"Ba": 0.099, "Zn": 0.096, "P": 0.09, "O": 0.103}, "rms_displacement_along_one_axis_at_0_K_Å": {"Ba": 0.04, "Zn": 0.046, "P": 0.052, "O": 0.065}, "rms_displacement_by_axis_at_298_K_Å": {"Ba": {"a": 0.094, "b": 0.099, "c": 0.098}, "Zn": {"a": 0.094, "b": 0.09, "c": 0.107}, "P": {"a": 0.092, "b": 0.084, "c": 0.093}, "O": {"a": 0.084, "b": 0.109, "c": 0.109}}}, "structure": {"cell": {"a": 12.029, "b": 4.027, "c": 7.359, "beta": 122.38}, "sites": [["Ba", "4i", 0.4535, 0, 0.7087], ["Zn", "4i", 0.1951, 0, 0.0826], ["P", "4i", 0.1927, 0, 0.7348], ["O", "2a", 0, 0, 0]], "relaxed_in": "r²SCAN", "starting_structure": "a calculated one from the Open Quantum Materials Database"}, "ground_state": {"method": "r²SCAN", "program": "dft", "energy_above_hull_meV_per_atom": 15, "magnetic_order": "none"}, "notes_on_the_results": {"notes": ["The zone's boundary is listed only where a wave doubles the cell. The softest mode there has 71% of its kinetic energy on Ba and 20% on Zn, and moves the atoms mostly along b. Ba moves furthest."]}, "run_times": {"this_property": ["r²SCAN single point, 17 runs (7 atoms, 192 k-points): 16 to 25 s each on 4 vCPUs (AMD EPYC), summing to 6.2 min.", "r²SCAN single point, 48 runs (14 atoms, 96 k-points): 9 to 18 s each on 16 vCPUs (AMD EPYC), summing to 9.9 min.", "r²SCAN DFPT permittivity and Born charges with their ground state (7 atoms, 144 k-points, 540-point k-mesh for the density and further k-points of its own for the field's response): 48 s on 16 vCPUs (AMD EPYC).", "phonopy, phonon spectrum and thermal properties from given force constants (7 atoms): 3 s on 4 vCPUs (AMD EPYC).", "phonopy, phonon density of states from given force constants (7 atoms): 2 s on 4 vCPUs (AMD EPYC).", "phonopy, phonon dispersion from given force constants (7 atoms): 1 s on 4 vCPUs (AMD EPYC).", "Together these used 3.3 vCPU-hours."]}}